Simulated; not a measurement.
{"formula": "C6H5AgN2O2S", "space_group": "P2_1/c", "property": "refractive index and optical absorption", "method": {"name": "r²SCAN+rVV10 by independent particles, moved to HSE06's gap, without excitons, local fields, phonons or spin–orbit coupling", "program": "dft", "known_error": "In our tests on 54 crystals with direct gaps over 1.2 eV, it missed the refractive index measured below the gap by 3% on average, while Abbe numbers were about a quarter too high, and absorption near the edge was often only half the measured."}, "notes": ["Local fields would lower the index and the absorption most for light polarised perpendicular to its layers. In our tests on four layered semiconductors, that index less the one within the layers was 0.2 to 0.6 too high, so a large birefringence may be half the real one, and a small one many times too small or of the wrong sign.", "The onsets share the error of HSE06's gap. In our tests on 80 compounds of Cu or Ag, HSE06 missed the measured gap by 0.35 eV on average, and was usually too narrow.", "Coordinates of k are in the reciprocal axes of the conventional cell.", "The remaining notes are on the crystal's structure and ground state.", "r²SCAN+rVV10 puts Cu's and Ag's filled d levels too high, so such a compound's gap is typically 0.6 to 1.1 eV too narrow, and can close."], "structure": {"cell": {"a": 9.902, "b": 10.661, "c": 6.661, "beta": 100.28}, "sites": [["Ag", "4e", 0.0751, 0.0283, 0.3332], ["C", "4e", 0.1629, 0.7484, 0.9163], ["C", "4e", 0.2274, 0.2447, 0.8553], ["C", "4e", 0.2382, 0.6433, 0.3917], ["C", "4e", 0.2788, 0.1108, 0.844], ["C", "4e", 0.3474, 0.6298, 0.8674], ["C", "4e", 0.4207, 0.7386, 0.8482], ["O", "4e", 0.1075, 0.2393, 0.3936], ["O", "4e", 0.3075, 0.1704, 0.3243], ["N", "4e", 0.2179, 0.6358, 0.9017], ["N", "4e", 0.3666, 0.6472, 0.3593], ["H", "4e", 0.0585, 0.7468, 0.4442], ["H", "4e", 0.2992, 0.0916, 0.6909], ["H", "4e", 0.3734, 0.0969, 0.9541], ["H", "4e", 0.3893, 0.5369, 0.8529], ["H", "4e", 0.4751, 0.2359, 0.6807], ["S", "4e", 0.1529, 0.001, 0.9033]], "relaxed_in": "r²SCAN+rVV10", "starting_structure": "a measured one from the Crystallography Open Database"}, "values": {"refractive_index_at_long_wavelengths": 1.94, "electronic_permittivity": 3.78, "refractive_index_at_589_nm": 2.01, "refractive_index_at_589_nm_by_polarisation": {"nearly perpendicular to the ab plane": 1.75, "at 7° from a": 2.12, "along b": 2.15}, "birefringence_at_long_wavelengths": 0.348, "birefringence_at_589_nm": 0.395, "abbe_number": 17, "onset_of_direct_absorption_at_1_per_μm_eV": 3.59, "onset_above_band_gap_eV": 0.06, "onset_of_direct_absorption_at_10_per_μm_eV": 3.66, "direct_absorption_at_589_nm_per_μm": 0, "efficiency_of_an_ideal_solar_cell_0.5_μm_thick_by_direct_absorption_percent": 0.9}, "ground_state": {"method": "r²SCAN+rVV10", "program": "dft", "energy_above_hull_meV_per_atom": 277, "magnetic_order": "none"}, "notes_on_the_results": {"notes": ["Every transition is moved up by 0.99 eV, which makes the least direct gap 3.59 eV, as in HSE06. The band gap in HSE06 is 3.53 eV, and without phonons nothing is absorbed between the two.", "The transition across r²SCAN+rVV10's least direct gap, at a point near k = (0.29, 0, 0.24), is weak: its Kane energy 2|p|²/m is 0.12 eV, as a mean over polarisations. The first transition at that point whose mean Kane energy is 1 eV or more lies 2.19 eV higher. But absorption is strong just above that gap, so the transition across the least direct gap doesn't describe the edge.", "The polarisations' onsets lie close together: their spread, from where one reaches 1 per μm to where all do, is 0.06 eV.", "Up to 11 eV, the mean ε₂, smoothed by 0.1 eV, has 6 peaks, of which the lowest in energy and the most prominent are 2.4 at 3.8 eV, 2.7 at 4.4 eV, 3.0 at 5.1 eV and 4.5 at 7.7 eV.", "The remaining notes are on the crystal's structure and ground state.", "Its volume ends 6% smaller than in the measured structure from which it began. The calculation leaves out thermal and zero-point expansion."]}, "run_times": {"this_property": ["HSE06 single point with band energies (68 atoms, 20 k-points, bands at 8 k-points): 51 s on 32 vCPUs (AMD EPYC).", "r²SCAN+rVV10 single point with independent-particle optics (68 atoms, 36 k-points, 318 bands, k·p interpolation between the k-points): 81 s on 16 vCPUs (AMD EPYC).", "r²SCAN+rVV10 single point with independent-particle optics (68 atoms, 36 k-points, 1 k-point for the optics, 96 empty bands): 39 s on 16 vCPUs (AMD EPYC).", "Together these used 59 vCPU-minutes."]}}